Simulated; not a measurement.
{"formula": "GaP", "space_group": "P6_3mc", "property": "point defect", "of": {"defect": "Si on P's site"}, "method": {"name": "r²SCAN supercell at one k-point, searched from several starting structures in PBEsol, corrected for its size, and set against HSE06's band edges", "program": "VASP 6.6.1, with our DFT code for the band edges and the permittivity, and pydefect 0.10.1 for the correction", "known_error": "Twenty-four acceptors' levels were 0.26 eV from measured ones on average, and mostly too deep; formation energies were 0.5 eV off for Schottky and Frenkel pairs, nearly all in halides, and a like calculation of neutral oxygen vacancies was 0.8 eV off."}, "notes": ["Charges from +3 to −1 were calculated, in a supercell of 48 atoms whose images lie 10.0 Å apart. There, at one mean-value k-point, away from Γ, VASP relaxed 14 defect structures with PBEsol, and then, with r²SCAN, the best at each charge that the defect held. A relaxation stops, often at its first step in the second functional, once it is predicted to gain under 4 meV more in the first or 8 meV in the second, and that gain is counted. One that runs out of steps may have up to 50 meV left. The size correction (after Kumagai and Oba) uses a static permittivity of 10.9 to 11.6 by axis.", "Only the nearest neighbours are listed, so longer bonds may be left out.", "The remaining notes are on the crystal's structure and ground state.", "The gap in r²SCAN is typically 20 to 30% too narrow, by our tests."], "caution": "Some of these results are doubtful; see the notes after them.", "values": {"host_band_gap_eV": 2.17, "stable_charges": [0, -1], "transition_levels": [{"charges": "0/-1", "above_valence_band_eV": 0.06, "below_conduction_band_eV": 2.11, "kind": "shallow acceptor"}], "formation_energy_with_fermi_level_at_valence_band_top_eV": {"0": 1.36, "-1": 1.42}, "formation_energy_with_fermi_level_in_mid_gap_eV": 0.34, "growth_for_these_energies": {"favours_the_defect": "most", "chemical_potentials_from_elements_at_0_K_eV": {"Si": 0.0, "P": -1.03}, "in_equilibrium_with": ["elemental Ga", "elemental Si"]}}, "measured": ["Measured on GaP (F-43m): defect level above the valence band 0.21 eV (for Si, acceptor).", "Measured on GaP (zincblende, F-43m): defect level above the valence band 0.203 eV (for Si, acceptor).", "Measured on GaP (zincblende, F-43m): defect level above the valence band 0.21 eV (for Si, shallow acceptor, P site).", "Measured on GaP (F-43m): defect level above the valence band 0.203 eV (for Si, acceptor, on P site)."], "structure": {"cell": {"a": 3.844, "c": 6.334}, "sites": [["Ga", "2b", "1/3", "2/3", 0], ["P", "2b", "1/3", "2/3", 0.3739]], "relaxed_in": "r²SCAN", "starting_structure": "a calculated one from the Open Quantum Materials Database"}, "ground_state": {"method": "r²SCAN", "program": "our DFT code", "energy_above_hull_meV_per_atom": 10, "magnetic_order": "none"}, "notes_on_the_results": {"notes": ["Aligned by the mean electrostatic potential, HSE06's valence-band top lies 0.24 eV below r²SCAN's, and its conduction-band bottom 0.19 eV above r²SCAN's, whose gap is 1.73 eV with the supercell's settings. Unless it is said below, a deep level stays put while those edges move, so its depth changes by that edge's shift.", "The level (0/−1) is shallow: no deeper state of its hole was found by a search that began in PBEsol, and a hydrogen-like model with a calculated band mass of 0.54 free-electron masses binds it by roughly 0.059 eV.", "At a charge of −1, it has 4 Ga at 2.35 Å, where P had 4 Ga at 2.36 Å.", "With the Fermi level at the valence-band top, the formation energy is 3.09 eV at a charge of +3, 2.23 eV at +2 and 1.62 eV at +1. By these runs those charges are never stable, and in a larger cell the defect may not keep them.", "With the Fermi level less than 0.74 eV below the conduction-band bottom its energy is below zero, so it would form until it had pushed the Fermi level back.", "The remaining notes are on the crystal's structure and ground state.", "The crystal lies 10 meV per atom above another structure of this formula, a measured one (COD 9008846) in space group F-43m."]}, "run_times": {"this_property": ["Our DFT code, r²SCAN single point (4 atoms, 144 k-points): 5 s on 4 vCPUs (Intel Xeon Platinum 8375C).", "Our DFT code, HSE06 single point with band energies (4 atoms, 144 k-points, bands at 2 k-points): 13 s on 16 vCPUs (AMD EPYC).", "Our DFT code, r²SCAN single point with band energies (4 atoms, 320 k-points, bands at 4 k-points): 5 s on 4 vCPUs (AMD EPYC).", "Our DFT code, r²SCAN DFPT Γ-point phonons, permittivity and Born charges with their ground state (4 atoms, 245 k-points, 600-point k-mesh for the density and further k-points of its own for the field's response): 34 s on 4 vCPUs (AMD EPYC).", "pydefect, finite-size charge corrections, 16 runs: 2 to 3 s each on 4 vCPUs (AMD EPYC), summing to 37 s.", "Its runs, timed or not, include those on the perfect crystal, and any on an element, but not those behind its hull of competing phases."]}}